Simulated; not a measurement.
{"formula": "LaGaO3", "space_group": "R-3c", "property": "point defect", "of": {"defect": "Ga vacancy"}, "method": {"name": "r²SCAN supercell at one k-point, searched from several starting structures in PBEsol, corrected for its size, and set against HSE06's band edges", "program": "VASP 6.6.1, with our DFT code for the band edges and the permittivity, and pydefect 0.10.1 for the correction", "known_error": "This sort of defect wasn't checked systematically, but donors' levels deeper than 0.1 eV were 0.4 eV from measured ones on average, and anion vacancies' 0.6 eV, and localised holes were up to 0.8 eV too deep; formation energies were 0.5 eV off for Schottky and Frenkel pairs, nearly all in halides, and a like calculation of neutral oxygen vacancies was 0.8 eV off."}, "notes": ["Charges from +3 to −3 were calculated, in a supercell of 60 atoms whose images lie 9.5 Å apart. There, at one mean-value k-point, away from Γ, VASP relaxed 59 defect structures with PBEsol, and then, with r²SCAN, the best at each charge that the defect held. A relaxation stops, often at its first step in the second functional, once it is predicted to gain under 4 meV more in the first or 8 meV in the second, and that gain is counted. One that runs out of steps may have up to 50 meV left. The size correction (after Kumagai and Oba) uses a static permittivity of 25 to 42 by axis.", "At a charge of −1 or above, the vacancy's holes can bond the anions around it in many ways. So further starting structures brought those anions together, or moved one towards the empty site. The most promising new structures, if any, were also relaxed in r²SCAN, and count where it finds them clearly lower. A still lower one isn't ruled out. Much of the conduction-band bottom lies on La, whose 4f levels r²SCAN misplaces, so the defect's levels are less sure than usual.", "The remaining notes are on the crystal's structure and ground state.", "The gap in r²SCAN is typically 20 to 30% too narrow, by our tests."], "caution": "Some of these results are doubtful; see the notes after them.", "values": {"host_band_gap_eV": 5.47, "stable_charges": null, "transition_levels": [{"charges": "+2/+1", "above_valence_band_eV": null, "below_conduction_band_eV": null}, {"charges": "+1/-2", "above_valence_band_eV": 1.25, "below_conduction_band_eV": 4.22}, {"charges": "-2/-3", "above_valence_band_eV": 1.45, "below_conduction_band_eV": 4.03, "kind": "hole localised at the defect"}], "formation_energy_with_fermi_level_at_valence_band_top_eV": {"+2": 3.16, "+1": 3.85, "0": 5.2, "-1": 6.46, "-2": 7.59, "-3": 9.04}, "formation_energy_with_fermi_level_in_mid_gap_eV": 0.83, "growth_for_these_energies": {"favours_the_defect": "most", "chemical_potentials_from_elements_at_0_K_eV": {"Ga": -3.84}, "in_equilibrium_with": ["O₂ gas at 1000 K and 1 bar", "solid La₄Ga₂O₉ from the Materials Project"]}, "opposite_growth": {"chemical_potentials_from_elements_at_0_K_eV": {"Ga": 0.0}, "in_equilibrium_with": ["elemental Ga"], "adds_to_formation_energy_eV": 3.84}, "unpaired_electrons": {"+2": 1, "+1": 0, "-2": 1, "-3": 0}, "capture_of_a_carrier": {"charge_before": -2, "captures": "electron", "zero_phonon_line_eV": 4.03, "relaxation_energy_eV": 1.06, "mean_phonon_energy_meV": 47, "huang_rhys_factor": 22.6, "classical_barrier_to_nonradiative_capture_eV": 2.08, "emission_peak_if_radiative_eV": 2.97, "emission_width_at_300_K_eV": 0.62}}, "structure": {"cell": {"a": 5.531, "c": 13.351}, "sites": [["La", "6a", 0, 0, 0.25], ["Ga", "6b", 0, 0, 0], ["O", "18e", 0.4389, 0, 0.25]], "relaxed_in": "r²SCAN", "starting_structure": "a calculated one from the Materials Project"}, "ground_state": {"method": "r²SCAN", "program": "our DFT code", "energy_above_hull_meV_per_atom": 0, "magnetic_order": "none"}, "notes_on_the_results": {"notes": ["Aligned by the mean electrostatic potential, HSE06's valence-band top lies 0.75 eV below r²SCAN's, and its conduction-band bottom 0.28 eV above r²SCAN's, whose gap is 4.44 eV with the supercell's settings. Unless it is said below, a deep level stays put while those edges move, so its depth changes by that edge's shift.", "The level (+1/−2) takes more than one electron at once (negative U), and there the charge 0 lies 0.10 eV higher and −1 lies 0.12 eV higher. At the level (−2/−3) the hole is localised on a pair of O that were 2.77 Å apart. Its energy is taken from the orbital that it empties, in the distorted cell with that orbital filled, since r²SCAN would spread it out, and moves with the valence-band top from r²SCAN to HSE06.", "At a charge of −3, its 6 nearest O (at first 1.98 Å away) move about 0.1 Å outwards. At a charge of +1, one O atom nearby moves 1.4 Å towards the site, and then has 2 O at 1.45 Å. At a charge of +2, with one unpaired electron and 85% of the atoms' spin on three O, one O atom nearby moves 1.3 Å, and then has 1 O at 1.43 Å, while one other O atom moves 1.2 Å, and 4 atoms have between them formed 2 O–O bonds of 1.39 to 1.43 Å. At a charge of −2 the defect has the localised hole. It is shared by two O, which close from 2.77 to 2.47 Å and hold 55% and 23% of its orbital.", "At a charge of −1 it or the atoms near it can rearrange, but the best such structure that was found misses being stable by 0.12 eV where it comes nearest: its 6 nearest O (at first 1.98 Å away) move by up to 0.2 Å outwards and 0.3 Å inwards, and two O have formed a bond of 1.50 Å.", "At a charge of −2 the defect can capture an electron from the conduction-band bottom, which frees 4.03 eV. The atoms then move, by 3.3 amu^½ Å in mass-weighted distance, and give 1.06 eV to phonons, so the emission peaks at 2.97 eV. Of that relaxation, 0.27 eV is the correction for the cell's size, mostly for the ions' polarisation beyond it. The motion and its forces are only those within the cell. By the forces that set off that motion, the phonons' mean energy is 47 meV, and so the Huang–Rhys factor is 23. That makes the band 0.52 eV wide at half its height in the cold, and 0.62 eV at 300 K. The two states' parabolas cross 2.1 eV up, which is the classical barrier to capture without light. Any error in HSE06's gap passes into these energies. Stiff modes rule the phonons' mean energy, so the Huang–Rhys factor is a lower bound. In our tests in GaN, this method's emission peaks were 0.15 to 0.9 eV too low.", "These further numbers aren't settled. A state at a charge of +3 isn't counted, since this method can't put a further, loosely held hole on the same footing as the trapped first one. If it is counted, then by r²SCAN's own states, at +3, +2, +1, 0, −1, −2 and −3, without the trapped one, (+3/+1) lies 0.76 eV above the valence-band top. With the Fermi level at (+2/+1), the uncounted state at a charge of +3 lies 0.15 eV below the two that cross there. That leaves the list of stable charges and the level (+2/+1) unsettled.", "By this method a hole also traps itself in the perfect crystal, by 0.34 eV, so no more than the rest of its depth binds it to the defect.", "These numbers aren't settled, and are only for information. The charges that came out stable are +2, +1, −2 and −3. Counted from the valence-band top, the runs put the level (+2/+1) at 0.69 eV.", "O₂ is taken as no richer than at 1000 K and 1 bar, and all else is at 0 K. With the Fermi level less than 2.46 eV below the conduction-band bottom its energy is below zero, so it would form until it had pushed the Fermi level back.", "Only the nearest neighbours are listed, so longer bonds may be left out. HSE06 often makes so wide a gap too narrow, by a few tenths of an eV or, in the widest, by over 2 eV, so levels may lie further from one edge or both than is given, and one just inside the true gap may be missed. The edges' error also passes into the formation energies of charged states, and of those with a shallow or localised carrier.", "Another form of this crystal is 1 meV per atom lower, so this one may be unstable to a distortion that this supercell can't hold."]}, "run_times": {"this_property": ["Our DFT code, r²SCAN single point (10 atoms, 80 k-points): 5 s on 4 vCPUs (AMD EPYC).", "Our DFT code, HSE06 single point with band energies (10 atoms, 50 k-points, bands at 1 k-point): 29 s on 16 vCPUs (AMD EPYC).", "Our DFT code, r²SCAN single point with band energies (10 atoms, 243 k-points, bands at 4 k-points): 6 s on 4 vCPUs (AMD EPYC).", "Our DFT code, r²SCAN DFPT Γ-point phonons, permittivity and Born charges with their ground state (10 atoms, 80 k-points, further k-points of its own for the field's response): 20 s on 16 vCPUs (AMD EPYC).", "pydefect, finite-size charge corrections, 72 runs: 2 to 4 s each on 4 vCPUs, summing to 2.8 min.", "Its runs, timed or not, include those on the perfect crystal, and any on an element, but not those behind its hull of competing phases."]}}